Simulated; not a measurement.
{"material": "Mo3Ir", "structure_type": "space group Pm-3n", "space_group": "Pm-3n (223)", "method": "Plane-wave PAW DFT, on a perfect, fully ordered crystal. r²SCAN, PBEsol and RPBE each relaxed it at 0 K within its space group, and searched its primitive cell for a lower electronic or magnetic state. Each keeps its own lattice. The main method is r²SCAN, whose lattice and moments any further method takes, with no such search. Spin–orbit coupling is left out unless it's named. The linearised Boltzmann equation was solved with harmonic phonons and their couplings from density-functional perturbation theory. It leaves out thermal expansion, anharmonicity, defects, and scattering by other electrons or by spins. A mean resistivity is that of the mean conductivity. A mean free path is the Fermi surface's ρλ over the resistivity, unless it's weighted by the current.", "lab_check": "This method missed its lab check. At room temperature the main method differed from the measured phonon-limited resistivities of 10 compounds by a factor of 1.6 on average (7 too low). Studies of one compound can differ by 70%. It differed from 16 less certain values, most of which include defects' resistance, by a factor of 1.9 on average (15 too low).", "conventional_cell_by_method": {"r²SCAN": {"a_A": 4.9676}, "PBEsol": {"a_A": 4.9406}, "RPBE": {"a_A": 5.0112}}, "primitive_cell_in_r²SCAN": {"vectors_A": [[4.9676, 0.0, 0.0], [0.0, 4.9676, 0.0], [0.0, 0.0, 4.9676]], "fractional_sites": [["Mo", 0.25, 0.0, 0.5], ["Mo", 0.75, 0.0, 0.5], ["Mo", 0.5, 0.25, 0.0], ["Mo", 0.5, 0.75, 0.0], ["Mo", 0.0, 0.5, 0.25], ["Mo", 0.0, 0.5, 0.75], ["Ir", 0.0, 0.0, 0.0], ["Ir", 0.5, 0.5, 0.5]]}, "doubts": ["Some of these results are doubtful; see the notes after them."], "no_result_at_295_K": {"r²SCAN": "Its harmonic phonons have imaginary modes, of up to 6.5i meV, beside which the resistivity has no converged value. With any such modes left out, the bulk's mean came to 139 µΩ cm at 295 K, which may be far off.", "PBEsol": "Its harmonic phonons have imaginary modes, of up to 4.3i meV, beside which the resistivity has no converged value. With any such modes left out, the bulk's mean came to 137 µΩ cm at 295 K, which may be far off.", "RPBE": "Its harmonic phonons have imaginary modes, of up to 6i meV, beside which the resistivity has no converged value. With any such modes left out, the bulk's mean came to 152 µΩ cm at 295 K, which may be far off.", "r²SCAN with spin–orbit coupling": "Its harmonic phonons have imaginary modes, of up to 5.3i meV, beside which the resistivity has no converged value. With any such modes left out, the bulk's mean came to 188 µΩ cm at 295 K, which may be far off."}, "no_result_at_373_K": {"r²SCAN": "Its harmonic phonons have imaginary modes, of up to 6.5i meV, beside which the resistivity has no converged value. With any such modes left out, the bulk's mean came to 175 µΩ cm at 373 K, which may be far off.", "PBEsol": "Its harmonic phonons have imaginary modes, of up to 4.2i meV, beside which the resistivity has no converged value. With any such modes left out, the bulk's mean came to 175 µΩ cm at 373 K, which may be far off.", "RPBE": "Its harmonic phonons have imaginary modes, of up to 5.8i meV, beside which the resistivity has no converged value. With any such modes left out, the bulk's mean came to 194 µΩ cm at 373 K, which may be far off.", "r²SCAN with spin–orbit coupling": "Its harmonic phonons have imaginary modes, of up to 5.3i meV, beside which the resistivity has no converged value. With any such modes left out, the bulk's mean came to 234 µΩ cm at 373 K, which may be far off."}, "no_result_at_673_K": {"r²SCAN": "Its harmonic phonons have imaginary modes, of up to 5.9i meV, beside which the resistivity has no converged value. With any such modes left out, the bulk's mean came to 328 µΩ cm at 673 K, which may be far off.", "PBEsol": "Its harmonic phonons have imaginary modes, of up to 3.2i meV, beside which the resistivity has no converged value. With any such modes left out, the bulk's mean came to 372 µΩ cm at 673 K, which may be far off.", "RPBE": "Its harmonic phonons have imaginary modes, of up to 5.2i meV, beside which the resistivity has no converged value. With any such modes left out, the bulk's mean came to 336 µΩ cm at 673 K, which may be far off.", "r²SCAN with spin–orbit coupling": "Its harmonic phonons have imaginary modes, of up to 4.5i meV, beside which the resistivity has no converged value. With any such modes left out, the bulk's mean came to 455 µΩ cm at 673 K, which may be far off."}, "notes_on_the_results": {"doubts": ["In r²SCAN, PBEsol, RPBE and r²SCAN with spin–orbit coupling the program warned that its phonons hadn't converged with their meshes.", "Its lattice has imaginary harmonic phonons at 295 K in r²SCAN, PBEsol, RPBE and r²SCAN with spin–orbit coupling, of up to 6.5i meV. Whether the real crystal keeps this structure wasn't calculated."]}, "run_times": ["r²SCAN relaxation of the crystal, with a search for lower electronic states, in the DFT code (8 atoms): 94 s on 32 vCPUs (Intel Xeon).", "PBEsol relaxation of the crystal, with a search for lower electronic states, in the DFT code (8 atoms): 28 s on 32 vCPUs (Intel Xeon).", "RPBE relaxation of the crystal, with a search for lower electronic states, in the DFT code (8 atoms): 43 s on 32 vCPUs (Intel Xeon).", "r²SCAN phonons and phonon-limited resistivity, in the DFT code, 2 runs (8 atoms): 1,615 to 1,730 s each on 32 vCPUs (AMD EPYC 9755).", "PBEsol phonons and phonon-limited resistivity, in the DFT code, 2 runs (8 atoms): 46 to 49 s each on one H100.", "RPBE phonons and phonon-limited resistivity, in the DFT code, 2 runs (8 atoms): 765 to 967 s each on 32 vCPUs (AMD EPYC 9755).", "r²SCAN with spin–orbit coupling phonons and phonon-limited resistivity, in the DFT code (8 atoms): 2,790 s on 32 vCPUs (AMD EPYC).", "r²SCAN with spin–orbit coupling phonons and phonon-limited resistivity, in the DFT code (8 atoms): 210 s on one H100.", "r²SCAN phonons and phonon-limited resistivity, in the DFT code (8 atoms): 302 s on one H100."]}